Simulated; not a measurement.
{"formula": "LaYO3", "space_group": "Pnma", "property": "surface energy and band edges", "of": {"face": "(0 0 1)", "termination": "2 O, with O at 0.37 Å beneath it as cut"}, "method": {"name": "r²SCAN on a slab, with HSE06 for the band edges that are marked so", "program": "dft", "known_error": "In our tests on ten faces, ionisation energies were on average 0.4 eV off in HSE06 and 0.8 in r²SCAN, and up to 1.1 and 1.7 too low (MgO), and seven faces' affinities 0.3 and 0.4 eV off on average, and up to 0.9 and 1.2; the surface energy is untested."}, "notes": ["The band edges are the crystal's own, and leave out the face's states in the gap.", "The cut breaks 11.6 La–O (2.37 to 2.79 Å) and 7.7 Y–O (2.24 Å) bonds per nm², for the two new faces together.", "The slab is bare and stoichiometric. A learned potential (PET-OMat) chose its cut and starting positions, from which r²SCAN relaxed it, with its middle held. A reconstruction may have been missed.", "The remaining notes are on the crystal's structure and ground state.", "The gap in r²SCAN is typically 20 to 30% too narrow, by our tests."], "structure": {"cell": {"a": 6.089, "b": 8.526, "c": 5.885}, "sites": [["La", "4c", 0.0489, 0.25, 0.4844], ["Y", "4a", 0, 0, 0], ["O", "4c", 0.4405, 0.25, 0.6296], ["O", "8d", 0.1938, 0.569, 0.692]], "relaxed_in": "r²SCAN", "starting_structure": "a calculated one from the Materials Project", "slab": {"atoms": 120, "thickness_A": 17.7, "surface_cell": {"a": 10.48, "b": 10.48, "gamma": 71.1}}}, "values": {"surface_energy_J_per_m2": 1.2, "ionisation_energy_eV": 5.54, "electron_affinity_eV": 0.57, "ionisation_energy_hse06_eV": 6.2, "electron_affinity_hse06_eV": -0.11, "gap_at_face_eV": 3.73, "filled_surface_states_above_valence_top_eV": 0.26, "empty_surface_states_below_conduction_bottom_eV": 0.98, "tensile_surface_stress_averaged_over_directions_N_per_m": 2.0, "outer_atoms_move_out_from_slab_middle_A": {"O": {"least": -0.49, "greatest": -0.28}}}, "ground_state": {"method": "r²SCAN", "program": "dft", "energy_above_hull_meV_per_atom": 16, "magnetic_order": "none"}, "notes_on_the_results": {"notes": ["Relaxing forms new La–O bonds of 2.42 Å in place of severed ones, and doubles the face's cell."]}, "run_times": {"this_property": ["The learned potential PET-OMat, screening and relaxations of candidate slabs, 3 runs (at most 128 atoms): from 58 s (1 face) to 7.0 min (13 faces) on 16 vCPUs (AMD EPYC), summing to 9.9 min.", "r²SCAN relaxation in a fixed cell, 6 runs (cell with vacuum): from 80 s (40 atoms, 9 k-points, 8 steps) to 12 min (120 atoms, 4 k-points, 10 steps) on 16 vCPUs, summing to 26 min.", "r²SCAN single point, 6 runs: from 17 s (20 atoms, 48 k-points) to 2.2 min (40 atoms, 12 k-points, cell with vacuum) on 4 vCPUs (AMD EPYC), summing to 6.9 min.", "r²SCAN single point, 9 runs: from 17 s (20 atoms, 720 k-points) to 10 min (60 atoms, 90 k-points, cell with vacuum) on 16 vCPUs, summing to 18 min.", "r²SCAN single point with band energies, 3 runs (cell with vacuum): from 2.1 min (60 atoms, 12 k-points, bands at 22 k-points) to 27 min (120 atoms, 4 k-points, bands at 14 k-points) on 16 vCPUs (AMD EPYC), summing to 35 min.", "r²SCAN single point with band energies, 2 runs (20 atoms, 24 k-points, bands at 1 k-point): 13 to 14 s each on 4 vCPUs (AMD EPYC).", "HSE06 single point with band energies (20 atoms, 24 k-points, bands at 5 k-points): 4.3 min on 16 vCPUs (Intel Xeon).", "HSE06 single point, 2 runs (40 atoms, 6 k-points, cell with vacuum): 8.2 to 16 min each on 16 vCPUs.", "HSE06 single point (80 atoms, 4 k-points, cell with vacuum): 62 min on 32 vCPUs (AMD EPYC).", "Together these used 65 vCPU-hours.", "These runs were for 4 cuts of its faces together."]}}